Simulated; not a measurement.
{"formula": "CaLaAl3O7", "space_group": "Cmm2", "property": "refractive index and optical absorption", "method": {"name": "r²SCAN by independent particles, moved to HSE06's gap, without excitons, local fields, phonons or spin–orbit coupling", "program": "dft", "known_error": "In our tests on 54 crystals with direct gaps over 1.2 eV, it missed the refractive index measured below the gap by 3% on average, while Abbe numbers were about a quarter too high, and absorption near the edge was often only half the measured."}, "notes": ["r²SCAN misplaces the f levels of La, so the transitions from or to them are unreliable.", "The onsets share the error of HSE06's gap. In our tests on 19 crystals other than halides to which it gave over 6 eV, HSE06 missed the measured gap, mostly an edge of absorption, by 0.65 eV on average, and was usually too narrow.", "The remaining notes are on the crystal's structure and ground state.", "The gap in r²SCAN is typically 20 to 30% too narrow, by our tests."], "structure": {"cell": {"a": 10.894, "b": 11.169, "c": 5.151}, "sites": [["Ca", "4d", 0.1588, 0, 0], ["La", "4e", 0, 0.3353, 0.0237], ["Al", "4c", 0.25, 0.25, 0.5251], ["Al", "4d", 0.3523, 0, 0.5559], ["Al", "4e", 0, 0.1396, 0.4767], ["O", "2a", 0, 0, 0.3288], ["O", "2b", 0, 0.5, 0.6917], ["O", "4d", 0.3586, 0, 0.2191], ["O", "4e", 0, 0.1406, 0.813], ["O", "8f", 0.1238, 0.2151, 0.3284], ["O", "8f", 0.2126, 0.3755, 0.7154]], "relaxed_in": "r²SCAN", "starting_structure": "a calculated one from the Alexandria database"}, "values": {"refractive_index_at_long_wavelengths": 1.73, "electronic_permittivity": 3.0, "refractive_index_at_589_nm": 1.75, "refractive_index_at_589_nm_by_polarisation": {"along a": 1.74, "along b": 1.77, "along c": 1.75}, "birefringence_at_long_wavelengths": 0.028, "birefringence_at_589_nm": 0.029, "abbe_number": 52, "onset_of_direct_absorption_at_1_per_μm_eV": 6.28, "onset_above_band_gap_eV": 0.23, "onset_of_direct_absorption_at_10_per_μm_eV": 6.85, "direct_absorption_at_589_nm_per_μm": 0, "efficiency_of_an_ideal_solar_cell_0.5_μm_thick_by_direct_absorption_percent": 0.0}, "ground_state": {"method": "r²SCAN", "program": "dft", "energy_above_hull_meV_per_atom": 13, "magnetic_order": "none"}, "notes_on_the_results": {"notes": ["Every transition is moved up by 0.99 eV, which makes the least direct gap 6.20 eV, as in HSE06. The band gap in HSE06 is 6.04 eV, and without phonons nothing is absorbed between the two.", "The transition across r²SCAN's least direct gap, at Γ, is allowed: its Kane energy 2|p|²/m is 1.42 eV, as a mean over polarisations (0.00 along a, 4.3 along b and 0.00 along c). Another strong transition lies only 0.13 eV higher, and isn't counted.", "Some polarisation reaches 1 per μm at 6.21 eV, and at 6.64 eV all of them do, a spread of 0.43 eV. By axis, it is first reached at 6.33 eV along a, 6.21 eV along b and 6.64 eV along c.", "Up to 13 eV, the mean ε₂, smoothed, has a peak of 4.5 at 9.5 eV."]}, "run_times": {"this_property": ["HSE06 single point with band energies (24 atoms, 16 k-points, bands at 1 k-point): 24 s on 16 vCPUs (AMD EPYC).", "r²SCAN single point with independent-particle optics, 2 runs (24 atoms, 54 k-points): 45 s (1 k-point for the optics, 78 empty bands) and 11 min (103 empty bands) on 4 vCPUs (AMD EPYC).", "Together these used 53 vCPU-minutes."]}}